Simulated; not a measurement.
{"formula": "Mg4Al3", "space_group": "C2/m", "property": "relaxed structure and formation energy", "method": {"name": "r²SCAN", "program": "dft", "known_error": "On alloys and other crystals with few anions or none in our tests, it missed measured formation enthalpies by 0.05 eV per atom and volumes by 1.5% on average. Its competing phases and elements may have used any of our builds. Put on one zero, their energies agreed within 0.13 meV per atom in nine of ten, but about one magnetic run in fifty ended in another state."}, "notes": ["A learned potential took the relaxation's first steps, and DFT finished it. No distortion of lower symmetry was looked for, except any that an order of spins or orbitals brings, so the crystal may be unstable against one.", "The hull is built from a list of measured and predicted phases of these elements, in the same method. Most of those were relaxed by a learned potential and then loosely by DFT, which in a few left the potential's cell as it was.", "The states at the Fermi level are averaged over about 0.1 eV.", "A label such as Mg1 counts that element's sites, in the structure's order.", "The formation energy is relative to hcp Mg and fcc Al."], "values": {"formation_energy_eV_per_atom": 0.032, "energy_above_hull_meV_per_atom": 49, "cohesive_energy_eV_per_atom": 2.49, "band_gap_eV": 0.0, "states_at_fermi_level_per_eV_per_atom": 0.39, "unenhanced_sommerfeld_coefficient_mJ_per_K2_per_mol_of_atoms": 0.91, "density_g_per_cm3": 2.17, "volume_Å3_per_atom": 19.47, "magnetic_order": "none", "dimensions_of_bonding": 3, "is_polar": false, "nearest_neighbours_Å": {"Mg–Al": 2.97, "Mg–Mg": 2.98}, "neighbours": {"Mg1": "6 Al (2 at 2.97, 3 at 3.01 and 1 at 3.06 Å) and 6 Mg at 2.98 to 3.10 Å [cuboctahedron]", "Mg2": "5 Mg (2 at 2.98, 2 at 3.03 and 1 at 3.09 Å) and 7 Al at 2.98 to 3.04 Å [cuboctahedron]", "Al1": "10 Mg (4 at 3.01, 4 at 3.04 and 2 at 3.06 Å) and 2 Al at 3.03 Å [cuboctahedron]", "Al2": "8 Mg at 2.97 to 3.02 Å and 4 Al (2 at 3.01 and 2 at 3.03 Å) [cuboctahedron]"}, "lowest_mixture_of_other_formulas": [{"formula": "Mg3Al2", "space_group": "P4_132", "share_of_atoms": 0.893, "formation_energy_eV_per_atom": -0.018, "structure_is_from": "OQMD"}, {"formula": "MgAl2", "space_group": "P6_3/mmc", "share_of_atoms": 0.107, "formation_energy_eV_per_atom": -0.012, "structure_is_from": "the Materials Project"}], "energy_above_that_mixture_meV_per_atom": 49}, "measured": ["Measured on Mg4Al3 (phase not stated): density 2.15 g/cm³."], "structure": {"cell": {"a": 9.519, "b": 4.266, "c": 6.776, "beta": 97.91}, "sites": [["Mg", "4i", 0.2893, 0, 0.8507], ["Mg", "4i", 0.4278, 0, 0.29], ["Al", "2a", 0, 0, 0], ["Al", "4i", 0.1435, 0, 0.4274]], "relaxed_in": "r²SCAN", "before_relaxation": {"source": "a calculated one from the Alexandria database", "space_group": "C2/m", "cell": {"a": 9.574, "b": 4.266, "c": 6.887, "beta": 98.18}, "sites": [["Mg", "4i", 0.2886, 0, 0.852], ["Mg", "4i", 0.4293, 0, 0.2894], ["Al", "2a", 0, 0, 0], ["Al", "4i", 0.1455, 0, 0.4284]]}}, "notes_on_the_results": {"notes": ["Another structure of this formula, one from Alexandria in space group P6/mmm, lies 10 meV per atom below the crystal. That structure has a formation energy of 0.022 eV per atom and 19.9 Å³ per atom, and is listed with 7 atoms in its primitive cell. On its own mesh of k-points, that structure's gap is zero in r²SCAN.", "No moments survive from a start with parallel spins."]}, "run_times": {"relaxation_and_ground_state": ["The learned potential PET-MAD, first guess at the structure, which DFT may not use (7 atoms): 8 s on 4 vCPUs (Intel Xeon).", "r²SCAN single point, 3 runs (7 atoms): from 4 s (240 k-points, light settings) to 8 s (240 k-points, spin-polarised, light settings) on 4 vCPUs, summing to 17 s.", "r²SCAN single point (7 atoms, 750 k-points): 4 s on 16 vCPUs (AMD EPYC).", "r²SCAN relaxation, 2 runs (7 atoms, 5 steps): 10 s (288 k-points) and 15 s (750 k-points) on 16 vCPUs (Intel Xeon).", "r²SCAN single point with band energies (7 atoms, 360 k-points, bands at 432 k-points): 8 s on 16 vCPUs (Intel Xeon).", "Together these used 12 vCPU-minutes."]}}